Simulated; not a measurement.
{"formula": "RbTlAgF3", "space_group": "P2_1/m", "property": "spin–orbit splittings at the band edges", "method": {"name": "r²SCAN with spin–orbit coupling", "program": "dft", "known_error": "In our tests on 11 semiconductors with no atom heavier than tellurium, r²SCAN's split-off energies were typically 5% under the measured ones (in Carrier and Wei, arXiv:cond-mat/0403409), while its gaps are usually too narrow, and its spin splittings have had only one test against measurement (Sakano et al., arXiv:1205.3005)."}, "notes": ["The bands, and so the gap, were made self-consistent with spin–orbit coupling, with no atom moved.", "The crystal has an inversion, which with time reversal keeps every level twofold, so no band's spins are split.", "Coordinates of k are in the reciprocal axes of the conventional cell.", "The remaining notes are on the crystal's structure and ground state.", "r²SCAN puts Cu's and Ag's filled d levels too high, so such a compound's gap is typically 1 to 2 eV too narrow, and can close."], "structure": {"cell": {"a": 7.879, "b": 3.558, "c": 8.118, "beta": 106.61}, "sites": [["Rb", "2e", 0.0458, 0.25, 0.2657], ["Tl", "2e", 0.5846, 0.25, 0.3163], ["Ag", "2e", 0.6248, 0.25, 0.9714], ["F", "2e", 0.1823, 0.25, 0.9907], ["F", "2e", 0.1928, 0.25, 0.613], ["F", "2e", 0.642, 0.25, 0.6081]], "relaxed_in": "r²SCAN", "starting_structure": "a calculated one from the Alexandria database"}, "values": {"r²SCAN_gap_without_the_coupling_eV": 1.69, "r²SCAN_gap_with_the_coupling_eV": 1.66, "valence_top_at": "near k = (0.01, 0.45, 0)", "conduction_bottom_at": "Γ", "valence_spin_splitting_meV": 0, "valence_spin_splitting_coefficient_α_eV_Å": 0, "conduction_spin_splitting_meV": 0, "conduction_spin_splitting_coefficient_α_eV_Å": 0}, "ground_state": {"method": "r²SCAN", "program": "dft", "energy_above_hull_meV_per_atom": 48, "magnetic_order": "none"}, "notes_on_the_results": {"notes": ["Without the coupling, neither edge is a threefold level that lies clear of the other bands, so no split-off energy is given."]}, "run_times": {"this_property": ["r²SCAN+SOC single point with band energies (12 atoms, 48 k-points, with a search for the band edges over many further k-points): 14 s on 16 vCPUs (Intel Xeon)."]}}